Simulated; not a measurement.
{"property": "binding of a point defect to a dislocation", "host": "Si", "host_structure": "diamond-cubic", "dislocation": "Lomer edge dislocation", "burgers_vector": "1/2⟨110⟩, 3.85 Å long", "line": "⟨110⟩", "glide_plane": "{001}", "form": "5/7 ring (rings as seen along the line)", "defect": "Mn in place of Si", "series": ["Substitutes for Si, and its vacancy, at the Lomer edge dislocation in Si, by defect", "Mn in place of Si at the dislocations of Si, by dislocation", "Substitutional Mn at the Lomer edge dislocation in diamond-cubic elements, by host"], "definition": "The defect's energy in the perfect crystal less that at its best place found at the core, each over the same cell without it, so that a positive value means attraction. The defect is defined by the atoms added and removed, and may take any shape. The main value has the Fermi level at the middle of each method's own gap, and on each side the charge that HSE06 makes stable there, among those found. The cores' own bands keep their filling.", "cell": "A periodic cell of 560 atoms, 15.4 Å long along the line, has two straight dislocations of opposite sign. Each lies 19 Å from the nearest other, and the cell was strained to cancel its mean stress, except along the line. One dislocation takes the defect.", "method": "Plane-wave PAW DFT in our DFT code, at 0 K, with no vibrations or spin–orbit coupling. Every run has a cutoff of 330 eV (the middle of its fade, and below the program's default for many elements) and Gaussian smearing of 0.01 eV. r²SCAN relaxed the structures, at its own lattice. The values in HSE06 and a dielectric-dependent r²SCAN hybrid (8.5% exact exchange, which is 1/ε∞ in r²SCAN) are single points on those. Each supercell's energy follows our DFT code's search for lower electronic states, magnetic ones included. The reference is a perfect supercell of 576 atoms with the same length along the line. Forces are under 0.02 eV/Å, at the k-point (¼, ¼, ¼). Charged cells have Kumagai and Oba's correction, with r²SCAN's static permittivity (a mean of 11.7), and the two cells are aligned by the potential at the atoms farthest from the cores. A charge counts only where our own test finds its carriers bound to the defect, and not spread through the cell or along a core. A carrier that only a hybrid's own relaxation would trap is missed.", "search": "At the core the learned potential PET-OMat made 65 relaxations, from unlike sites and from random leaps. At each charge of the main search another learned potential relaxed 45 starts. DFT relaxed 14 structures: the lowest of those and some sites picked for their strain or bonding, and at other charges its own lowest and some with a bond opened. The perfect crystal was searched likewise, with 5 in DFT.", "known_errors": "This kind of calculation missed its small check against measurements. In Si, r²SCAN binds neutral O 44% and neutral B 90% more strongly than measured, and neutral Au 53% more weakly, though measurements average over sites. A weaker check of sites, mostly against images of nitride alloys, passed with 9 of 10: in eight cases in GaN, AlN and diamond (four from one experiment) r²SCAN puts the solute on the observed side of the core, as its size alone would, and in GaN it picks the dislocation that gathers more Al, but not the one that gathers more Mg. Binding energies in other hosts, and the charge levels, are unchecked. In 15 repeats, a cell with 1.8 times the atoms changed r²SCAN's binding by 0.025 eV (3%) on average, and by up to 0.08 eV (20%) for a charged dopant in GaAs. In 5, a longer line changed it by 0.016 eV (1%) on average. In 29 random cases, two searches from different seeds, one twice as wide and neither with exchanges of atoms, gave main values within 0.05 eV in 25. For a vacancy and an interstitial in SiC they differed by 0.6 and 0.7 eV (19 and 66%). In 6 cases the energy at some charge differed by over 0.1 eV, so the other charges and the levels are less sure. On 67 bindings in 14 semiconductors, r²SCAN in VASP differed by 0.024 eV (2%) on average, and at most by 0.18 eV (43%), for Cu in InP. That leaves out five in which VASP ended in another spin state, and those in which it gave no value. In 58 tests of r²SCAN, PBEsol and RPBE on small cells, these settings gave forces within 0.5% of those at 600 eV with the default cores.", "doubts": ["Some of these results are doubtful; see the notes after them."], "charge": {"at_the_core": -1, "in_the_perfect_crystal": 0}, "binding_energy_eV": {"r²SCAN": 1.28, "HSE06": 1.62, "dielectric-dependent r²SCAN hybrid": 1.49}, "by_charge": {"+1": {"r²SCAN at the core": "5 Si at 2.31–2.78 Å, 2.0 μB, but not stable while the clean core is neutral, so the core itself may hold these carriers", "r²SCAN in the perfect crystal": "4 Si at 2.42 Å, 2.0 μB"}, "0": {"r²SCAN at the core": "4 Si at 2.39–2.51 Å, 3.0 μB", "r²SCAN in the perfect crystal": "4 Si at 2.41 Å, 3.0 μB"}, "−1": {"r²SCAN at the core": "4 Si at 2.53–2.60 Å, 4.0 μB", "r²SCAN in the perfect crystal": "4 Si at 2.40–2.41 Å, 4.0 μB", "binding_eV": {"r²SCAN": 1.4, "HSE06": 1.66}}, "−2": {"r²SCAN at the core": "4 Si at 2.51–2.59 Å, 5.0 μB", "r²SCAN in the perfect crystal": "4 Si at 2.40 Å, 5.0 μB, and metastable, as freeing carriers to a band gains 0.11 eV"}}, "charge_levels": {"about": "Transitions between the charges that count, in eV above the perfect crystal's valence edge, so with no shallow, hydrogen-like ones. HSE06 has only the charges that r²SCAN makes stable in or near its gap, at the core or in the crystal. The core's are given only within the window in which the clean core stays neutral, as judged by the clean array's bands and by opening a bond to trap two carriers.", "r²SCAN": {"crystal's_gap": 0.77, "in_the_perfect_crystal": {"+1/0": 0.17, "0/−1": 0.51}, "window": [0.21, 0.54], "at_the_core": "none found", "binding_eV_with_the_Fermi_level_at_the_window's_ends": [1.11, 1.4]}, "HSE06": {"crystal's_gap": 1.15, "in_the_perfect_crystal": {"+1/0": 0.26, "0/−1": 0.61, "−1/−2": 1.0}, "window": [0.23, 0.93], "at_the_core": {"−1/−2": 0.8}, "binding_eV_with_the_Fermi_level_at_the_window's_ends": [1.24, 1.79]}}, "by_place": {"about": "r²SCAN's binding at each unlike place that it relaxed, with the charge 0 there and in the perfect crystal. It leaves out 1 where the defect didn't hold that charge or the other dislocation changed, which may be lower. ", "columns": ["x from the core's middle (Å)", "y", "the clean site's volume (% over the crystal's)", "nearest atoms", "binding (eV)"], "rows": [[-4.5, 0.9, 1.9, "4 Si at 2.39–2.51 Å"], [-2.2, 2.1, -7.1, "5 Si at 2.29–2.74 Å", 0.57], [-0.6, 4.4, -10.9, "4 Si at 2.28–2.38 Å", 0.32], [-9.5, -7.5, -0.1, "4 Si at 2.40–2.41 Å", 0.26, "between the dislocations"], [-1.7, 5.1, -10.9, "9 Si at 2.22–2.74 Å, with 1 μB, for 3 in the crystal", -0.08]]}, "structures_in_r²SCAN": {"about": "Of the main states. Atoms are given in Å from the guest, with z along the line, and at the core y normal to {001}. The crystal's nearest neighbours are 2.36 Å apart. A Löwdin charge depends on its basis, and suits only a comparison of the two places.", "clean_core": {"period_ang": 3.85, "in_7.70_ang_of_line": {"rings_of_3_4_5_or_7_atoms": {"5": 4, "7": 4}, "atoms_without_their_four_usual_neighbours": {}}, "shortest_and_longest_bonds_ang": {"Si–Si": [2.27, 2.56]}, "least_and_greatest_bond_angle_deg": [96, 129]}, "at_the_core": {"ang_from_the_core's_middle": 2.9, "side": "away from the extra half-plane (stretched)", "clean_site's_Voronoi_volume_percent_over_the_crystal's": 20.7, "clean_site's_neighbours": {"Si": 4}, "electron's_potential_energy_at_the_clean_site_over_the_far_atoms'_eV": -0.7, "nearest_atoms": "4 Si at 2.53–2.60 Å", "ang_off_its_site": 0.16, "host_atoms_that_moved_over_0.3_bonds": 0, "Lowdin_charge_e": 0.98, "moment_added_to_the_cell_muB": 4.0, "guest's_Hirshfeld_moment_muB": 4.15, "charge_correction_eV": 0.06, "atoms": ["Mn 0.00 0.00 0.00", "Si 0.00 -1.71 1.86", "Si 0.00 -1.71 -1.86", "Si -2.36 1.09 0.00", "Si 2.36 1.10 0.00", "Si 0.00 -0.15 -3.77", "Si 0.00 -0.15 3.77", "Si -2.72 2.44 1.90", "Si 2.72 2.44 -1.90", "Si -2.72 2.44 -1.90", "Si 2.72 2.44 1.91", "Si 1.97 -3.10 -1.92", "Si -1.97 -3.10 1.93", "Si -1.98 -3.11 -1.92", "Si 1.97 -3.11 1.93", "Si 4.21 -0.35 0.00", "Si -4.21 -0.35 0.00"]}, "in_the_perfect_crystal": {"nearest_atoms": "4 Si at 2.41 Å", "ang_off_its_site": 0.03, "host_atoms_that_moved_over_0.3_bonds": 0, "Lowdin_charge_e": 0.85, "moment_added_to_the_cell_muB": 3.0, "guest's_Hirshfeld_moment_muB": 3.49, "relaxation_volume_from_the_cell's_pressure_ang3": 2.8, "atoms": ["Mn 0.00 0.00 0.00", "Si 0.04 2.40 -0.11", "Si 1.06 -0.88 1.97", "Si -2.25 -0.87 0.05", "Si 1.14 -0.74 -2.00", "Si -1.09 3.09 1.86", "Si 3.28 -0.03 1.88", "Si -3.29 -0.02 -1.91", "Si 1.10 -3.12 -1.92", "Si -0.02 -0.03 3.86", "Si 2.25 3.16 -0.04", "Si -3.36 -0.03 1.94", "Si 3.36 0.00 -1.97", "Si 0.00 0.00 -3.90", "Si -1.12 3.17 -1.99", "Si -2.24 -3.20 0.01", "Si 1.11 -3.21 1.94"]}}, "notes_on_the_results": {"doubts": ["So whatever happens over about 5 Å from a core may owe more to the cell than to a lone dislocation."]}, "run_times": ["r²SCAN relaxation of the host alone in the dipole's cell, with a search for lower electronic states, in our DFT code (560 atoms): 302 s on 32 vCPUs (AMD EPYC).", "a search of a defect's sites and shapes, with the learned potential PET-OMat, 2 runs (560 to 576 atoms): 196 to 230 s each on 16 vCPUs (Intel Xeon).", "r²SCAN relaxation of the defect in the dipole's cell, with a search for lower electronic states, in our DFT code, 5 runs (560 atoms): 691 to 3,871 s each on 32 vCPUs (AMD EPYC, Intel Xeon).", "relaxations with a learned potential, and not DFT, 8 runs (560 to 576 atoms): 5 to 12 s each on one shared H100.", "r²SCAN relaxation of the defect in the dipole's cell, with a search for lower electronic states, in our DFT code, 9 runs (560 atoms): 44 to 70 s each on one H100.", "HSE06 single point of the defect in the dipole's cell, with a search for lower electronic states, in our DFT code, 4 runs (560 atoms): 61 to 113 s each on one H100.", "HSE06 single point of the host alone in the dipole's cell, with a search for lower electronic states, in our DFT code (560 atoms): 49 s on one H100.", "r²SCAN relaxation of carriers that the clean core traps, in the dipole's cell, with a search for lower electronic states, in our DFT code, 2 runs (560 atoms): 529 to 591 s each on 32 vCPUs (AMD EPYC).", "dielectric-dependent r²SCAN hybrid single point of the defect in the dipole's cell, with a search for lower electronic states, in our DFT code (560 atoms): 110 s on one H100.", "dielectric-dependent r²SCAN hybrid single point of the host alone in the dipole's cell, with a search for lower electronic states, in our DFT code (560 atoms): 56 s on one H200.", "r²SCAN relaxation of the host alone in the perfect supercell, with a search for lower electronic states, in our DFT code (576 atoms): 321 s on 32 vCPUs (AMD EPYC).", "r²SCAN relaxation of the defect in the perfect supercell, with a search for lower electronic states, in our DFT code, 2 runs (576 atoms): 1,828 to 3,883 s each on 32 vCPUs (Intel Xeon).", "r²SCAN relaxation of the defect in the perfect supercell, with a search for lower electronic states, in our DFT code, 3 runs (576 atoms): 46 to 98 s each on one H100.", "HSE06 single point of the defect in the perfect supercell, with a search for lower electronic states, in our DFT code, 4 runs (576 atoms): 85 to 153 s each on one H100.", "HSE06 single point of the host alone in the perfect supercell, with a search for lower electronic states, in our DFT code (576 atoms): 47 s on one H100.", "dielectric-dependent r²SCAN hybrid single point of the defect in the perfect supercell, with a search for lower electronic states, in our DFT code (576 atoms): 96 s on one H100.", "dielectric-dependent r²SCAN hybrid single point of the host alone in the perfect supercell, with a search for lower electronic states, in our DFT code (576 atoms): 56 s on one H200."]}